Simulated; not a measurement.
{"formula": "Ba2Cu3O5", "space_group": "Cmmm", "property": "electronic permittivity and Born charges", "method": {"name": "HSE06 perturbation theory, with the ions held, on the structure from r²SCAN, in its magnetic order and averaged over that order's domains", "program": "dft", "known_error": "In our tests of HSE06 on 15 magnetic insulators, beside four in which it gave no value or didn't finish, the electronic permittivity was typically 6% from the measured one, and no crystal's mean error was much over 10%, except in two compounds of Eu, whose values were 20 and 51% too high."}, "notes": ["The indices and the reflectance, at normal incidence, hold well below the gap and above the vibrations, and the polarisability is by Clausius and Mossotti's relation. A single permittivity is a mean over directions, and the single index and the reflectance follow from the mean electronic permittivity. The principal indices are listed lowest first, and the birefringence is their spread.", "Tensors have x along a and y in the plane of a and b, and a Born tensor is that of the atom at its site's listed position, with a row for each direction of the field. An element's sites are numbered in the structure's order.", "The structure's stability wasn't tested in HSE06.", "The remaining notes are on the crystal's structure and ground state.", "r²SCAN can choose the wrong magnetic order, or give one to a crystal that really has none."], "caution": "Some of these results are doubtful; see the notes after them.", "structure": {"cell": {"a": 3.975, "b": 19.5, "c": 3.856}, "sites": [["Ba", "4i", 0, 0.1032, 0], ["Cu", "2c", 0.5, 0, 0.5], ["Cu", "4j", 0, 0.3017, 0.5], ["O", "2d", 0, 0, 0.5], ["O", "4j", 0, 0.2054, 0.5], ["O", "4j", 0, 0.3999, 0.5]], "relaxed_in": "r²SCAN", "starting_structure": "a calculated one from the Alexandria database"}, "values": {"electronic_permittivity": 4.77, "refractive_index": 2.18, "principal_refractive_indices": [1.885, 2.225, 2.407], "birefringence": 0.522, "reflectance_below_the_gap": 0.138, "electronic_polarisability_Å3_per_formula_unit": 19.9, "electronic_permittivity_tensor": [[5.8, 0, 0], [0, 4.95, 0], [0, 0, 3.55]], "born_charges_e": [{"site": "Ba", "mean": 2.76, "tensor": [[2.37, 0, 0], [0, 2.44, 0], [0, 0, 3.48]]}, {"site": "Cu1", "mean": 1.92, "tensor": [[2.91, 0, 0], [0, 2.66, 0], [0, 0, 0.18]]}, {"site": "Cu2", "mean": 1.85, "tensor": [[2.68, 0, 0], [0, 2.49, 0], [0, 0, 0.36]]}, {"site": "O1", "mean": -2.34, "tensor": [[-3.32, 0, 0], [0, -1.88, 0], [0, 0, -1.84]]}, {"site": "O2", "mean": -2.12, "tensor": [[-2.91, 0, 0], [0, -2.26, 0], [0, 0, -1.18]]}, {"site": "O3", "mean": -2.28, "tensor": [[-1.93, 0, 0], [0, -3.06, 0], [0, 0, -1.84]]}]}, "ground_state": {"method": "r²SCAN", "program": "dft", "energy_above_hull_meV_per_atom": 29, "magnetic_order": "antiferromagnetic"}, "notes_on_the_results": {"notes": ["Where the gap without exact exchange is narrow or closed, as it is here, HSE06's electronic permittivity can be far off.", "The remaining notes are on the crystal's structure and ground state.", "Learned potentials relaxed some other structures of this formula and put them higher, and DFT didn't calculate them, so one may still be lower.", "Without a U, the gap in r²SCAN of a compound with moments on an open d shell can be several times too narrow."]}, "run_times": {"this_property": ["HSE06 single point (20 atoms, 30 k-points, spin-polarised): 43 s on 16 vCPUs (AMD EPYC).", "HSE06 DFPT permittivity and Born charges with their ground state (20 atoms, 30 k-points, spin-polarised): 37 min on 32 vCPUs (AMD EPYC).", "Together these used 20 vCPU-hours."]}}